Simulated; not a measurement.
{"formula": "Pd4Al3Si", "space_group": "R3", "property": "orbital make-up of the electronic states", "method": {"name": "r²SCAN, with Löwdin's projections of the states", "program": "our DFT code", "known_error": "In our tests on 61 crystals, our DFT code and VASP agreed within 0.05 eV on a centre and 1 point on a share nine times in ten, but another choice of orbitals often changes a share by 10 to 60% of itself, and typically moves a centre by 0.1 eV, or by 0.3 for an early metal's d and 0.7 for a metal's p."}, "notes": ["Our DFT code projects the states on free atoms' orbitals, made orthogonal by Löwdin's method, and our own script averages over energy, so counts and shares are approximate.", "A shell's centre is the mean energy of the middle 80% of its filled states, over all its element's atoms, and its marks are the means around their 10% and 90% points. Its count includes its share of the bonds, so a formally empty shell has one too.", "Energies are from the Fermi level, and states are counted down to −12 eV, or −17 for Al 3p and Si 3p. A shell may have gaps between its marks, so its centre is a mean and needn't be a level. Weight in a distant band can pull a mark far out, and the centre too.", "Densities of states are of both spins, and are converged to about 5%, except beside narrow peaks and in dips. Those at the Fermi level are averaged over about 0.1 eV, so beside a steep edge they take in its tail.", "The rest of the states lies in shells that aren't named, such as most elements' outer s, or in no orbital, as between the atoms. Most metals' empty p shells aren't projected on, so their neighbours' counts and shares take in part of that weight."], "structure": {"cell": {"a": 6.891, "c": 8.297}, "sites": [["Pd", "3a", 0, 0, 0], ["Pd", "9b", 0.0349, 0.264, 0.479], ["Al", "9b", 0.1087, 0.7078, 0.9069], ["Si", "3a", 0, 0, 0.7019]], "relaxed_in": "r²SCAN", "starting_structure": "a calculated one from the Materials Project"}, "values": {"filled_shells": {"Pd 4d": {"electrons_per_atom": 9.3, "centre_eV": -4.48, "lower_mark_eV": -6.5, "upper_mark_eV": -2.7}, "Al 3p": {"electrons_per_atom": 2.1, "centre_eV": -4.62, "lower_mark_eV": -8.8, "upper_mark_eV": -1.2}, "Si 3p": {"electrons_per_atom": 2.8, "centre_eV": -4.83, "lower_mark_eV": -8.1, "upper_mark_eV": -1.3}}, "states_at_the_fermi_level_per_eV_per_atom": 0.2, "mean_states_per_eV_per_atom_in_ranges_from_the_fermi_level": {"−1.5 to 0 eV": 0.24, "−0.3 to 0 eV": 0.16, "0 to 0.3 eV": 0.26, "0 to 1.5 eV": 0.25}, "shares_at_the_fermi_level_percent": {"Al 3p": 37, "Pd 4d": 33, "Si 3p": 12, "the rest": 18}, "states_at_the_fermi_level_per_eV_per_atom_of_its_element": {"Pd 4d": 0.13, "Al 3p": 0.19, "Si 3p": 0.19}}, "ground_state": {"method": "r²SCAN", "program": "our DFT code", "energy_above_hull_meV_per_atom": 3, "magnetic_order": "none"}, "notes_on_the_results": {"notes": ["Within 1.5 eV of the Fermi level the density of states, per eV and atom and averaged over about 0.1 eV, is highest (0.48) at −1.35 eV. It stays above half of that from −2.08 to −0.93 eV, which reaches beyond those 1.5 eV. Within 1.5 eV of the Fermi level it is lowest (0.096) at −0.60 eV."]}, "run_times": {"this_property": ["Our DFT code, r²SCAN single point with density of states (8 atoms, 8×8×8 k-mesh, 14×14×14 k-mesh for the density of states): 25 s on 16 vCPUs (AMD EPYC)."]}}